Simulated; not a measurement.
{"subject": "Segregation of Nb to the coincidence interface of Cu(111) with bcc Ta(110)", "series": ["Guests at the coincidence interface of Cu(111) with bcc Ta(110), in which the guest changes", "Nb at the interfaces of Cu (fcc), in which the other material or the faces that meet changes"], "method": "Plane-wave PAW r²SCAN, at a cutoff of 450 eV, with no spin–orbit coupling, zero-point energy or entropy. The periodic cell has 138 sites and one guest for every 0.78 nm² of the interface, 8.8 Å from its images. Its size is fixed, and its second interface, whose atoms are held, is 14.7 Å away across the Cu. The learned potential PET-MAD proposed forms at the interface from 43 starts. r²SCAN relaxed 7 of those forms, mostly the likeliest to be lowest. The perfect crystal, in a cell of 108 sites, was searched likewise. The starts had the guest both on sites and in holes, and an atom that it replaces goes to the perfect crystal. A guest beside a vacancy wasn't tried, and a large one may lie lower there. Nor was it tried on the sites of the Ta or inside that, where it may lie lower. Relaxations ran to 0.015 eV/Å, looser than the program's default, on 5 k-points with a Gaussian smearing of 0.25 eV. Each energy is a single point on 31 k-points, at a smearing of 0.15 eV, with a search for lower electronic states, extrapolated to no smearing. In those the program solves a few k-points and interpolates to the rest, which isn't its default, and the search's trials take a coarser mesh. The other cells' meshes are about as dense. The other methods are such single points on r²SCAN's lowest structures, scaled to their own volume of Cu: PBEsol (360 eV, lengths × 0.9964) and RPBE (360 eV, lengths × 1.0269). Neighbours are an element's atoms up to 1.25 times as far as its nearest. A segregation energy is a form's energy less that of the guest's lowest form in the perfect crystal, so a negative one means that the interface binds it. Whether the guest would dissolve or precipitate isn't tested.", "known_errors": "In our tests on 6 cases at interfaces, twice the area moved the lowest segregation energy by 0.04 eV on average (8% of the mean size, and at most 0.11 eV), and the change in the work of separation by 0.07 eV on average (8% of the mean size, and at most 0.18 eV). Harder searches on other potentials found a form over 0.05 eV lower, in the bulk or at the interface, in none of 20 random cases, and on the faces in 4 of 20. None of those tests had a compound wire or SiO2. ", "lab_check": "Too few measurements could be compared to pass or fail our segregation energies at interfaces. Against the only one, a loosely measured enthalpy at Al's interface with Al₂O₃, r²SCAN bound the guest too weakly, by 57% of the measured size.", "clean_interface": {"method": "r²SCAN", "surface_cells_of_wire_and_partner": [14, 10], "angle_between_their_shortest_lattice_vectors_deg": 10.2, "wire_strain_percent": 0, "partner_principal_strains_percent": [3.1, -2.7], "wire_thickness_A": 14.7, "partner_thickness_A": 9.2, "wire_atoms_in_a_full_layer": 14, "wire_atoms_added_at_the_interface": 0, "wires_outer_layers": [{"atoms": 14, "spacing_from_the_partners_first_layer_A": 2.31}], "pairs_across_the_interface": {"Cu-Ta": {"shortest_A": 2.53, "within_3.62_A": {"pairs_per_nm2": 58.1, "mean_A": 2.99}}}, "work_of_separation_J_m2": 3.49, "work_of_parting_one_layer_within_the_wire_J_m2": 3.08, "found_by": "learned potentials' searches over translations and the number of the wire's atoms, with the lowest forms relaxed in r²SCAN. The orientation and termination were chosen, and the interface was kept sharp."}, "in_the_perfect_crystal": [{"form": "in place of Cu", "r²SCAN": {"site_without_the_guest": {"neighbours": "12 Cu at a mean 2.53 Å", "Voronoi_volume_A3": 11.4}, "guest_to_neighbours_A": {"Cu": [2.59, 2.59, 2.59, 2.59, 2.6, 2.6, 2.6, 2.6, 2.6, 2.6, 2.6, 2.6]}, "guest_Voronoi_volume_A3": 12.4, "largest_move_of_the_host_A": 0.07, "guest_Bader_charge_e": 1.1, "guest_Hirshfeld_moment_muB": 0.0}, "PBEsol": {"guest_Hirshfeld_moment_muB": 0.0}, "RPBE": {"guest_Hirshfeld_moment_muB": 0.0}}], "at_the_interface": [{"form": "in place of Cu, 1.0 Å from the plane", "such_places_per_nm2": 1.29, "r²SCAN": {"site_without_the_guest": {"neighbours": "9 Cu at a mean 2.60 Å and 4 Ta at a mean 2.97 Å", "Voronoi_volume_A3": 13.2}, "guest_to_neighbours_A": {"Cu": [2.58, 2.59, 2.61, 2.61, 2.63, 2.68, 2.73, 2.75, 2.78], "Ta": [2.63, 3.06, 3.14, 3.21]}, "guest_Voronoi_volume_A3": 14.1, "largest_move_of_the_host_A": 0.14, "guest_Bader_charge_e": 0.79, "guest_Hirshfeld_moment_muB": 0.0, "segregation_energy_eV": -0.82}, "PBEsol": {"guest_Hirshfeld_moment_muB": 0.0}, "RPBE": {"guest_Hirshfeld_moment_muB": 0.0}}, {"form": "in place of Cu, 1.0 Å from the plane (the roomiest site)", "such_places_per_nm2": 1.29, "r²SCAN": {"site_without_the_guest": {"neighbours": "9 Cu at a mean 2.60 Å and 4 Ta at a mean 2.98 Å", "Voronoi_volume_A3": 13.2}, "guest_to_neighbours_A": {"Cu": [2.58, 2.59, 2.6, 2.63, 2.65, 2.7, 2.71, 2.73, 2.75], "Ta": [2.65, 3.02, 3.08, 3.25]}, "guest_Voronoi_volume_A3": 14.1, "largest_move_of_the_host_A": 0.12, "guest_Bader_charge_e": 0.78, "guest_Hirshfeld_moment_muB": 0.0, "segregation_energy_eV": -0.78}}, {"form": "in place of Cu, 1.0 Å from the plane", "such_places_per_nm2": 1.29, "r²SCAN": {"site_without_the_guest": {"neighbours": "9 Cu at a mean 2.58 Å and 3 Ta at a mean 2.84 Å", "Voronoi_volume_A3": 12.9}, "guest_to_neighbours_A": {"Cu": [2.57, 2.58, 2.59, 2.61, 2.62, 2.66, 2.76, 2.77, 2.78], "Ta": [2.66, 2.97, 3.09]}, "guest_Voronoi_volume_A3": 14.0, "largest_move_of_the_host_A": 0.29, "guest_Bader_charge_e": 0.78, "guest_Hirshfeld_moment_muB": 0.0, "segregation_energy_eV": -0.74}}, {"form": "in place of Cu, 1.0 Å from the plane", "such_places_per_nm2": 1.29, "r²SCAN": {"site_without_the_guest": {"neighbours": "9 Cu at a mean 2.58 Å and 3 Ta at a mean 2.84 Å", "Voronoi_volume_A3": 13.0}, "guest_to_neighbours_A": {"Cu": [2.57, 2.58, 2.59, 2.62, 2.62, 2.7, 2.7, 2.75, 2.78], "Ta": [2.69, 2.91, 3.07]}, "guest_Voronoi_volume_A3": 14.0, "largest_move_of_the_host_A": 0.2, "guest_Bader_charge_e": 0.76, "guest_Hirshfeld_moment_muB": 0.0, "segregation_energy_eV": -0.74}}, {"form": "in place of Cu, 1.1 Å from the plane", "such_places_per_nm2": 1.29, "r²SCAN": {"site_without_the_guest": {"neighbours": "9 Cu at a mean 2.57 Å and 3 Ta at a mean 2.89 Å", "Voronoi_volume_A3": 13.1}, "guest_to_neighbours_A": {"Cu": [2.59, 2.6, 2.61, 2.62, 2.63, 2.67, 2.69, 2.71, 2.77], "Ta": [2.62, 3.08, 3.09]}, "guest_Voronoi_volume_A3": 14.1, "largest_move_of_the_host_A": 0.3, "guest_Bader_charge_e": 0.79, "guest_Hirshfeld_moment_muB": 0.0, "segregation_energy_eV": -0.74}}, {"form": "in place of Cu, 1.1 Å from the plane", "such_places_per_nm2": 1.29, "r²SCAN": {"site_without_the_guest": {"neighbours": "9 Cu at a mean 2.56 Å and 3 Ta at a mean 2.91 Å", "Voronoi_volume_A3": 13.0}, "guest_to_neighbours_A": {"Cu": [2.57, 2.61, 2.61, 2.64, 2.64, 2.65, 2.7, 2.71, 2.74], "Ta": [2.63, 3.06, 3.11, 3.28]}, "guest_Voronoi_volume_A3": 14.1, "largest_move_of_the_host_A": 0.37, "guest_Bader_charge_e": 0.79, "guest_Hirshfeld_moment_muB": 0.0, "segregation_energy_eV": -0.67}}, {"form": "in place of Cu, 3.4 Å from the plane (the tightest site)", "such_places_per_nm2": 1.29, "r²SCAN": {"site_without_the_guest": {"neighbours": "12 Cu at a mean 2.52 Å", "Voronoi_volume_A3": 11.2}, "guest_to_neighbours_A": {"Cu": [2.56, 2.57, 2.58, 2.58, 2.58, 2.59, 2.59, 2.59, 2.59, 2.6, 2.61, 2.63]}, "guest_Voronoi_volume_A3": 12.2, "largest_move_of_the_host_A": 0.3, "guest_Bader_charge_e": 1.08, "guest_Hirshfeld_moment_muB": 0.0, "segregation_energy_eV": -0.12}}], "lowest_form": {"segregation_energy_eV": {"r²SCAN": -0.82, "PBEsol": -0.78, "RPBE": -0.82}, "agreement": "The methods agree on the sign. In r²SCAN, PBEsol and RPBE the interface binds the guest. They span 0.04 eV, or 5% of the largest."}, "cohesion": {"method": "The cell is parted between its two materials by 13 Å of vacuum, with a dipole correction, and relaxed. The change in the work of separation is the guest's energy on the faces less that in its lowest form at the interface (Rice and Wang's measure), so a positive one strengthens it and a negative one embrittles it. This is ideal brittle parting, with no plasticity, and it matters only as far as the guest gathers there. r²SCAN relaxed 3 of the potential's forms on the faces. The two materials stay joined at the cell's second interface.", "lab_check": "This sort missed its lab check, of the sign of a guest's effect on adhesion. With the guest in the lowest form that counted on either face, r²SCAN (in some cases r²SCAN+rVV10) had the right sign in 12 of 13 cases where it lowers a measured adhesion, and in 6 of 11 where it raises one (3 of 11 before we found values on oxides' faces unsound, and stopped counting them). With the guest kept on the wire's face those were 9 of 13 and 9 of 11. Most of the measurements are loose, and a bare face can be far more reactive than a real one.", "doubts": ["Some of these results are doubtful; see the notes after them."], "with_the_guest_on_the_face_of_the_wire": {"form": "in place of Cu, 1.9 Å beneath the outermost plane of the face of Cu", "r²SCAN": {"site_without_the_guest": {"neighbours": "12 Cu at a mean 2.52 Å", "Voronoi_volume_A3": 11.3}, "guest_to_neighbours_A": {"Cu": [2.55, 2.56, 2.56, 2.59, 2.59, 2.59, 2.59, 2.59, 2.59, 2.67, 2.67, 2.68]}, "guest_Voronoi_volume_A3": 12.4, "largest_move_of_the_host_A": 0.21, "guest_Bader_charge_e": 1.13, "guest_Hirshfeld_moment_muB": 0.0, "change_in_work_function_eV": -0.02, "segregation_energy_eV": -0.21}, "PBEsol": {"guest_Hirshfeld_moment_muB": 0.0}, "RPBE": {"guest_Hirshfeld_moment_muB": 0.0}, "change_in_work_of_separation_eV_per_guest": {"r²SCAN": 0.61, "PBEsol": 0.58, "RPBE": 0.64}, "at_this_coverage": {"r²SCAN": {"J_m2": 0.13, "percent_of_the_clean_work": 3.6}}, "agreement": "The methods agree on the sign. In r²SCAN, PBEsol and RPBE it raises the work of separation of the interface. They span 0.06 eV, or 9% of the largest."}, "with_the_guest_on_the_face_of_the_other_material": {"form": "added, 1.9 Å beyond the outermost plane of the face of Ta", "r²SCAN": {"guest_to_neighbours_A": {"Ta": [2.6, 2.61, 2.91, 2.91]}, "largest_move_of_the_host_A": 0.09, "guest_Bader_charge_e": -0.09, "guest_Hirshfeld_moment_muB": 1.24, "change_in_work_function_eV": -0.75, "segregation_energy_eV": -0.07}, "PBEsol": {"guest_Hirshfeld_moment_muB": 0.61}, "RPBE": {"guest_Hirshfeld_moment_muB": 1.03}, "change_in_work_of_separation_eV_per_guest": {"r²SCAN": 0.75, "PBEsol": 1.11}, "at_this_coverage": {"r²SCAN": {"J_m2": 0.16, "percent_of_the_clean_work": 4.4}}}, "notes_on_the_results": {"doubts": ["The clean Cu parts more easily within itself, so this isn't where the joint would break, and its own atoms may also gain by staying on the other face."]}}, "structure": {"about": "The lowest form at the interface, relaxed in r²SCAN, in Å, from the guest outwards. The interface is normal to z.", "cell": [[7.585, 4.379, 0.0], [-2.528, 8.758, 0.0], [0.913, 1.747, 23.986]], "atoms": "Nb 0.00 0.00 0.00; Cu 1.32 2.21 0.03; Cu -1.22 -2.29 -0.09; Cu 2.59 -0.22 -0.20; Cu 1.22 0.62 -2.23; Cu -1.63 2.06 0.00; Ta -1.23 -0.34 2.30; Cu -1.42 0.59 -2.20; Cu 1.24 -2.40 -0.40; Cu -2.74 -0.21 0.00; Cu -0.09 -1.57 -2.29; Ta 2.02 0.58 2.22; Ta 1.06 -2.07 2.11; Ta -0.21 2.30 2.23; Cu -0.12 2.72 -2.10; Cu 2.46 -1.57 -2.34; Cu -2.62 -1.58 -2.16; Cu -0.23 4.16 -0.06; Cu 3.74 1.97 -0.08; Cu 2.44 2.81 -2.15; Cu 3.63 -2.37 -0.17; Ta -2.28 -2.98 2.18; Ta -3.48 1.40 2.19; Cu 3.72 0.63 -2.27; Cu -0.13 1.32 -4.25; Cu -2.65 2.77 -2.29; Cu -0.12 -4.45 -0.40; Cu -3.91 0.61 -2.18; Cu 1.16 -0.84 -4.33; Ta 0.43 0.11 4.54; Cu -1.39 -0.86 -4.28; Cu -4.02 2.19 -0.21; Cu -1.37 -3.73 -2.32; Cu 1.19 -3.82 -2.38; Ta 3.08 3.19 2.23; Ta 4.34 -1.22 2.16; Cu 2.41 4.38 -0.07; Cu 2.42 1.35 -4.29; Cu -2.54 -4.44 -0.18; Ta -0.58 -2.55 4.46; Ta 0.02 -4.74 2.12; Cu -2.66 1.32 -4.31; Ta -1.85 1.88 4.53; Cu -0.09 -3.04 -4.36; Ta -2.85 -0.77 4.52; Ta 2.70 -1.65 4.45; Ta 0.86 4.93 2.19; Ta 1.43 2.74 4.52; Cu 1.13 4.96 -2.21; Cu 1.14 3.51 -4.24; Cu -1.36 3.49 -4.34; Cu 3.70 -0.84 -4.36; Cu -3.92 -0.86 -4.24; Cu 2.45 -3.05 -4.36; Ta 3.69 0.98 4.48; Cu -2.64 -3.03 -4.32; Cu -0.13 -0.13 -6.34; Ta -0.84 4.49 4.45; Cu 1.12 2.06 -6.32; Cu 2.41 -0.12 -6.37; Cu -1.38 2.05 -6.37; Cu -2.66 -0.13 -6.34; Cu -2.66 -5.94 -2.28; Cu 1.17 -2.31 -6.40; Cu -1.38 -2.31 -6.37; Cu -1.36 -5.22 -4.34; Ta -1.22 -0.32 6.83; Ta -1.61 -5.16 4.44; Ta 2.06 0.54 6.81; Ta 1.05 -2.08 6.77; Ta -0.22 2.31 6.85; Ta 2.46 5.36 4.49; Cu 2.42 5.71 -4.28; Cu -0.10 4.25 -6.39; Ta -2.23 -2.95 6.78; Cu 3.71 -2.30 -6.41; Cu -3.91 2.08 -6.38; Ta -3.49 1.42 6.82; Cu -3.92 -2.31 -6.34; Cu -0.09 -4.50 -6.41; Cu 2.40 4.26 -6.32; Ta 4.34 -1.21 6.76; Ta 3.08 3.17 6.84; Ta 0.03 -4.71 6.76; Cu -2.62 -4.49 -6.40; Ta 0.80 4.93 6.79; Cu 1.12 0.59 -8.37; Cu -1.40 0.60 -8.40; Cu -0.11 -1.60 -8.41; Cu -0.12 2.80 -8.44; Cu 2.43 -1.59 -8.45; Cu -2.66 -1.60 -8.38; Ta 0.44 0.10 9.09; Cu 2.38 2.80 -8.36; Cu 3.68 0.59 -8.41; Cu -3.92 0.63 -8.39; Cu -2.64 2.81 -8.46; Cu 1.17 -3.77 -8.48; Cu -1.36 -3.77 -8.46; Ta -0.57 -2.52 9.05; Ta -1.86 1.90 9.14; Ta 2.70 -1.64 9.06; Ta -2.84 -0.79 9.15; Ta 1.42 2.72 9.13; Ta 3.73 0.96 9.09; Cu 1.16 5.00 -8.47; Ta -0.86 4.52 9.08; Ta -1.62 -5.15 9.04; Cu -0.11 1.31 -10.45; Cu -1.38 -0.91 -10.41; Cu 1.13 -0.87 -10.45; Cu -2.62 -5.94 -8.50; Cu 2.37 1.33 -10.37; Ta 2.42 5.35 9.08; Cu -2.65 1.36 -10.46; Cu -0.12 -3.04 -10.56; Cu -3.94 -0.83 -10.36; Cu 1.17 3.55 -10.51; Cu 3.65 -0.87 -10.55; Cu -1.38 3.52 -10.54; Cu -2.66 -3.08 -10.46; Cu 2.41 -3.05 -10.57; Cu -0.64 -0.68 11.35; Cu 2.03 -0.47 11.36; Cu 0.71 1.55 11.45; Cu 0.90 -2.66 11.28; Cu -1.92 -2.84 11.27; Cu -5.16 1.38 -10.58; Cu -1.71 1.55 11.65; Cu -1.38 -5.20 -10.62; Cu -0.38 3.69 11.47; Cu 3.20 1.73 11.50; Cu -3.08 -0.52 11.66; Cu 4.50 -0.65 11.28; Cu -4.11 1.71 11.34; Cu -2.81 3.90 11.26; Cu 2.09 3.86 11.44; Cu 0.83 5.91 11.35"}, "run_times": ["relaxations with the learned potential PET-MAD, which propose the guest's sites, 3 runs (108 to 138 atoms): 128 to 348 s each on 16 vCPUs (AMD EPYC).", "r²SCAN relaxation, 6 runs (108 to 138 atoms): 95 to 904 s each on 8 vCPUs (AMD EPYC, Intel Xeon).", "r²SCAN single point, with a search for lower electronic states, in the DFT code, 2 runs (108 atoms): 354 to 705 s each on 16 vCPUs (AMD EPYC, Intel Xeon).", "PBEsol stresses of the perfect crystal, for its lattice, in the DFT code (1 atoms): 4 s on 16 vCPUs (AMD EPYC).", "PBEsol single point, with a search for lower electronic states, in the DFT code, 2 runs (108 atoms): 319 to 632 s each on 8 vCPUs (AMD EPYC, AMD EPYC 9755).", "RPBE stresses of the perfect crystal, for its lattice, in the DFT code (1 atoms): 5 s on 16 vCPUs (AMD EPYC).", "RPBE single point, with a search for lower electronic states, in the DFT code, 2 runs (108 atoms): 466 to 696 s each on 8 vCPUs (AMD EPYC, Intel Xeon).", "r²SCAN relaxation, 7 runs (138 atoms): 529 to 1,438 s each on 16 vCPUs (AMD EPYC, Intel Xeon).", "r²SCAN single point, with a search for lower electronic states, in the DFT code (138 atoms): 59 s on one H200.", "r²SCAN single point, with a search for lower electronic states, in the DFT code, 11 runs (138 to 139 atoms): 39 to 87 s each on one H100.", "PBEsol single point, with a search for lower electronic states, in the DFT code, 6 runs (138 to 139 atoms): 29 to 39 s each on one H100.", "RPBE single point, with a search for lower electronic states, in the DFT code, 5 runs (138 to 139 atoms): 28 to 50 s each on one H100.", "r²SCAN relaxation (138 atoms): 17 s on one H200.", "r²SCAN relaxation, 4 runs (138 to 139 atoms): 17 to 43 s each on one H100.", "RPBE single point, with a search for lower electronic states, in the DFT code (138 atoms): 44 s on one H200."]}